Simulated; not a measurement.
{"series": "Exchange of OiPr in Al(OiPr)3 with a co-reactant, in the gas", "what_changes": "the co-reactant", "about": "These values are gathered from the members' own records, and the series may have further members that aren't given here. A pair of members is compared in the methods that have both. The methods disagree on it if two put it in opposite orders, each by more than any stated margin, and it's otherwise too close to tell if one is within that margin. Signs are counted likewise. A percentage is null where the mean size is within the margin. Agreement between methods doesn't show that they're right.", "quantities": [{"quantity": "the reaction's enthalpy at 298 K, in kJ/mol", "methods_and_checks": ["Single points, in Gaussian bases, on PBE0-D3(BJ) structures, with shared vibrational and spin–orbit terms. CCSD(T) is in a triple-zeta basis, with MP2's correction to quadruple zeta. A member may never have been made. The check that follows covers only the members that are marked as within it. On 30 measured exchange enthalpies (nearly all the mean, per ligand, of replacing all of a centre's halides, methyls or hydrides with HF or water), ωB97M-V is off by a mean of 5 kJ/mol (11%), and passes the marks that were set beforehand."], "members": [{"member": "HF, which leaves F on the centre and gives H–OiPr", "ωB97M-V": -42.2, "PBE0-D3(BJ)": -41.7, "r²SCAN-D4": -45.2, "ωB97M(2)": -42.6, "CCSD(T)": -42.7}, {"member": "NH3, which leaves NH2 on the centre and gives H–OiPr", "ωB97M-V": 47.8, "PBE0-D3(BJ)": 45.6, "r²SCAN-D4": 49.0, "ωB97M(2)": 47.5, "CCSD(T)": 48.5}, {"member": "H2O, which leaves OH on the centre and gives H–OiPr", "ωB97M-V": 2.3, "PBE0-D3(BJ)": 2.1, "r²SCAN-D4": 1.2, "ωB97M(2)": 1.6, "CCSD(T)": 2.4}, {"member": "H2S, which leaves SH on the centre and gives H–OiPr", "ωB97M-V": 27.8, "PBE0-D3(BJ)": 18.4, "r²SCAN-D4": 25.7, "ωB97M(2)": 26.1, "CCSD(T)": 28.4}], "agreement": {"margin": 4.0, "all methods": {"on_each_member's_sign": {"agree": 3, "disagree": 0, "too_close_to_tell": 1}, "on_each_pair's_order": {"agree": 6, "disagree": 0}}, "PBE0-D3(BJ) against ωB97M-V": {"on_each_member's_sign": {"agree": 3, "disagree": 0, "too_close_to_tell": 1}, "on_each_pair's_order": {"agree": 6, "disagree": 0}, "mean_difference": -2.82, "mean_absolute_difference_as_percent_of_the_mean_size": 10.2, "mean_absolute_difference_in_changes_between_members_as_percent_of_their_mean_size": 10.7}, "r²SCAN-D4 against ωB97M-V": {"on_each_member's_sign": {"agree": 3, "disagree": 0, "too_close_to_tell": 1}, "on_each_pair's_order": {"agree": 6, "disagree": 0}, "mean_difference": -1.25, "mean_absolute_difference_as_percent_of_the_mean_size": 6.2, "mean_absolute_difference_in_changes_between_members_as_percent_of_their_mean_size": 4.6}, "ωB97M(2) against ωB97M-V": {"on_each_member's_sign": {"agree": 3, "disagree": 0, "too_close_to_tell": 1}, "on_each_pair's_order": {"agree": 6, "disagree": 0}, "mean_difference": -0.775, "mean_absolute_difference_as_percent_of_the_mean_size": 2.6, "mean_absolute_difference_in_changes_between_members_as_percent_of_their_mean_size": 1.5}, "CCSD(T) against ωB97M-V": {"on_each_member's_sign": {"agree": 3, "disagree": 0, "too_close_to_tell": 1}, "on_each_pair's_order": {"agree": 6, "disagree": 0}, "mean_difference": 0.225, "mean_absolute_difference_as_percent_of_the_mean_size": 1.6, "mean_absolute_difference_in_changes_between_members_as_percent_of_their_mean_size": 1.4}}}, {"quantity": "the saddle point's enthalpy over the separate reactants at 298 K, in kJ/mol", "methods_and_checks": ["Single points, in Gaussian bases, on PBE0-D3(BJ) structures, with shared vibrational and spin–orbit terms. CCSD(T) is in a triple-zeta basis, with MP2's correction to quadruple zeta. A member may never have been made. The check that follows covers only the members that are marked as within it. A check on 9 measured activation energies (of β-hydride elimination from alkyls of B, Al and Ga, and of the decay of SiH4, Si2H6 and GeH4) missed its marks, as only 5 gave a saddle in PBE0. With ωB97M-V added for such saddles, 9 of the same cases give one, and ωB97M-V is off by a mean of 10 kJ/mol (6.3%), and most on Si2H6, whose saddle lies under its products. Its changes between like molecules are 83% off, and too few are clear for a verdict. Any complex of the two reactants isn't calculated here. Where a Lewis acid meets a base such as NH3 or H2O, the barrier from their complex can be higher by 100 kJ/mol or more."], "members": [{"member": "NH3, which leaves NH2 on the centre and gives H–OiPr", "note": "The saddle lies below the separate reactants, which first bind to each other. In enthalpy the saddle lies below the separate products, so parting those takes more than this barrier.", "ωB97M-V": -32.9, "PBE0-D3(BJ)": -43.0, "r²SCAN-D4": -43.4, "ωB97M(2)": -29.1, "CCSD(T)": -30.6}, {"member": "H2O, which leaves OH on the centre and gives H–OiPr", "note": "The saddle lies below the separate reactants, which first bind to each other. In enthalpy the saddle lies below the separate products, so parting those takes more than this barrier.", "ωB97M-V": -60.4, "PBE0-D3(BJ)": -67.1, "r²SCAN-D4": -72.2, "ωB97M(2)": -56.1, "CCSD(T)": -57.8}, {"member": "H2S, which leaves SH on the centre and gives H–OiPr", "note": "The saddle lies below the separate reactants, which first bind to each other. In enthalpy the saddle lies below the separate products, so parting those takes more than this barrier.", "ωB97M-V": -21.3, "PBE0-D3(BJ)": -38.0, "r²SCAN-D4": -38.9, "ωB97M(2)": -19.1, "CCSD(T)": -19.2}], "agreement": {"margin": 4.0, "all methods": {"on_each_member's_sign": {"agree": 3, "disagree": 0}, "on_each_pair's_order": {"agree": 3, "disagree": 0}}, "PBE0-D3(BJ) against ωB97M-V": {"on_each_member's_sign": {"agree": 3, "disagree": 0}, "on_each_pair's_order": {"agree": 3, "disagree": 0}, "mean_difference": -11.2, "mean_absolute_difference_as_percent_of_the_mean_size": 29.2, "mean_absolute_difference_in_changes_between_members_as_percent_of_their_mean_size": 25.6}, "r²SCAN-D4 against ωB97M-V": {"on_each_member's_sign": {"agree": 3, "disagree": 0}, "on_each_pair's_order": {"agree": 3, "disagree": 0}, "mean_difference": -13.3, "mean_absolute_difference_as_percent_of_the_mean_size": 34.8, "mean_absolute_difference_in_changes_between_members_as_percent_of_their_mean_size": 18.2}, "ωB97M(2) against ωB97M-V": {"on_each_member's_sign": {"agree": 3, "disagree": 0}, "on_each_pair's_order": {"agree": 3, "disagree": 0}, "mean_difference": 3.43, "mean_absolute_difference_as_percent_of_the_mean_size": 9.0, "mean_absolute_difference_in_changes_between_members_as_percent_of_their_mean_size": 5.4}, "CCSD(T) against ωB97M-V": {"on_each_member's_sign": {"agree": 3, "disagree": 0}, "on_each_pair's_order": {"agree": 3, "disagree": 0}, "mean_difference": 2.33, "mean_absolute_difference_as_percent_of_the_mean_size": 6.1, "mean_absolute_difference_in_changes_between_members_as_percent_of_their_mean_size": 1.3}}}]}